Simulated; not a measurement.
{"film": "amorphous Y₂O₃", "guest": "W", "charge": "0", "method": "Plane-wave PAW DFT in our DFT code, at Γ, in fixed periodic cells with one added atom of the guest. Many starts were proposed by a learned potential, and r²SCAN found every structure here, with a cutoff of 330 eV, coarse grids and a held total spin. Energies are single points at those structures, with a free spin and the program's search for lower electronic states, in r²SCAN, r²SCAN+rVV10 and PBEsol at 570 eV, and in HSE06 and DD-PBE0 at 510 eV. (The cutoffs are smooth, and the program's warnings quote their upper ends, 10% higher.) Another method may prefer another site, spin or path than r²SCAN's. DD-PBE0 is PBE0 with 1/ε∞ of exact exchange, here 0.26. A full shell with a wide gap was tested for a magnetic state only in r²SCAN. There is no spin–orbit coupling, and no thermal or zero-point term. A cell's highest filled and lowest empty Kohn–Sham levels are given where they lie at the guest, shifted for its images, which can put them outside the gap.", "cells": "The film is modelled by 6 periodic cells, with no surface, which were chosen from 12 for a low energy and a wide gap. First the learned potential PET-MAD-S 1.6 quenched them from the melt at a median rate of about 600 K/ps, with springs to keep hot anions from pairing. r²SCAN, in an earlier build of our DFT code, then aged each by keeping whichever of over 100 local disturbances lowered it, and r²SCAN+rVV10 relaxed it to zero stress. This record uses 1 of them. Cell 1 is left out, as its film partly crystallised during the searches.", "check_against_measurements": "This film and charge haven't been checked. In the method's main check, which it missed, singly charged ions' barriers in SiO₂ and As₂Se₃ were about a quarter too low. Six looser comparisons were from 56% too low to 31% too high, and four disputed or doubtful measurements were missed by factors of 2 to 9.", "known_errors": "Cells' barriers scatter by a median 21% of their mean. A missed chain leaves a barrier too high, and a missed site too low. Searched twice as hard from another seed, 11 barriers under 2.8 eV moved by a mean of 7% (37% at worst). Higher ones are usually too high: 11 moved by a mean of 12% (39% at worst), mostly downwards. The RPA, at r²SCAN's structures, differed from 113 full shells' barriers by a mean of 4%, and VASP's r²SCAN from 14 barriers by 1%. In cells four times as large, 9 barriers at charge +1 moved by a mean of 1.4%, and 3 other saddles weren't found again. Real films have rarer and deeper traps, and other defects, than a few small cells do.", "film_alone": {"atoms_in_a_cell": {"O": 63, "Y": 42}, "density_g_per_cm3": 5.19, "r²SCAN_permittivity_at_Γ_as_a_median_of_three_cells": {"static": 17.87, "optical": 3.85}, "gap_at_Γ_eV": {"r²SCAN": 4.22, "r²SCAN+rVV10": 4.15, "PBEsol": 3.64, "HSE06": 5.21, "DD-PBE0": 6.03}}, "definitions": "A cell's barrier is the highest top on the lowest chain of hops found that takes the guest from its lowest site to a site at least 10 Å away, and counts from the lowest site. The search, in r²SCAN, pulled the guest from the low sites in many directions, ran elastic bands between some of them, converged the saddles that mattered, and relaxed to both sides of each. The other methods were run only at the first site and r²SCAN's one or two highest tops, so they can miss their own highest. It's that atom's own barrier, with no field and no other defect. The charge is the whole cell's, and the barrier has no correction for its images. The film's strain energy is that of its atoms as they stand, with the guest taken away, over the untouched film. Its lasting change compares the last site with the first, each emptied and relaxed. Two of the film's atoms count as bonded up to 0.33 Å over their covalent radii's sum, unless both are Si, Ge, B or P and they share two or more N, O or C neighbours. A bond is listed as broken or made only if their distance also changes by over 0.5 Å, and a metal's contacts with metals, Si or Ge aren't listed.", "methods_spread_percent_of_r²SCAN's": 7, "rates": {"about": "log₁₀ of the rate a second of such a move, from each method's mean barrier, with an assumed prefactor of 10¹³ a second, no field, and the film and the charge unchanged. An error of 0.2 eV is 1.5 powers of ten at 400 °C.", "100 °C": {"r²SCAN": -27.4, "r²SCAN+rVV10": -27.5, "PBEsol": -24.8, "HSE06": -27.5, "DD-PBE0": -27.7, "r²SCAN's_slowest_and_fastest_cells": [-27.4, -27.4]}, "400 °C": {"r²SCAN": -9.4, "r²SCAN+rVV10": -9.5, "PBEsol": -8.0, "HSE06": -9.5, "DD-PBE0": -9.5, "r²SCAN's_slowest_and_fastest_cells": [-9.4, -9.4]}}, "doubts": ["Some of these results are doubtful; see the notes after them."], "notes_on_the_results": {"doubts": ["At the highest top in cell 2, the state in r²SCAN, r²SCAN+rVV10 and PBEsol has a moment of about 0 μB, but the structure was found with 2.", "The highest top in cell 2 is the highest point of a pull or a band, as no saddle converged, so it's rough, and more often too high than too low.", "In cell 2 the guest leaves the film damaged, so a lower way probably exists, which may be a collective one.", "The search in cell 2 was still finding lower chains or sites near its end."]}, "run_times": ["further relaxations at one charge, in r²SCAN at the searches' cutoff, in our DFT code (106 atoms): 207 s on one H100.", "a stretch of the search for hops, in r²SCAN at the searches' cutoff, in our DFT code, 2 runs (106 atoms): 892 to 3,691 s each on one H100.", "searches for saddles and their ends with a learned potential, and not DFT, 2 runs (106 atoms): 580 to 624 s each on one shared H100.", "saddles from proposed paths, in r²SCAN at the searches' cutoff, in our DFT code (106 atoms): 503 s on one H100.", "single points in r²SCAN, with the search for lower states, in our DFT code, 4 runs (105 to 106 atoms): 239 to 1,221 s each on 8 vCPUs (AMD EPYC 9755).", "single points in r²SCAN, then r²SCAN+rVV10, then PBEsol, with the search for lower states, in our DFT code, 3 runs (106 atoms): 428 to 1,328 s each on 8 vCPUs (AMD EPYC 9755).", "single points in HSE06, then DD-PBE0, with the search for lower states, in our DFT code, 3 runs (106 atoms): 34 to 89 s each on one H100.", "relaxations of the film with the guest taken out, in r²SCAN at the searches' cutoff, in our DFT code (105 atoms): 359 s on 4 vCPUs (AMD EPYC 9755)."]}